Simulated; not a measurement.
{"formula": "SrCaMgZn", "space_group": "P4mm", "property": "orbital make-up of the electronic states", "method": {"name": "r²SCAN, with Löwdin's projections of the states", "program": "our DFT code", "known_error": "In our tests on 61 crystals, our DFT code and VASP agreed within 0.05 eV on a centre and 1 point on a share nine times in ten, but another choice of orbitals often changes a share by 10 to 60% of itself, and typically moves a centre by 0.1 eV, or by 0.3 for an early metal's d and 0.7 for a metal's p."}, "notes": ["Our DFT code projects the states on free atoms' orbitals, made orthogonal by Löwdin's method, and our own script averages over energy, so counts and shares are approximate.", "A shell's centre is the mean energy of the middle 80% of its filled states, over all its element's atoms, and its marks are the means around their 10% and 90% points. Its count includes its share of the bonds, so a formally empty shell has one too.", "In our tests against measurement (in arXiv:1505.05245 and arXiv:2007.11150), r²SCAN put the d states of Zn and Cd 1.6 to 3.2 eV too high.", "Energies are from the Fermi level, and states are counted down to −17 eV. A shell may have gaps between its marks, so its centre is a mean and needn't be a level. Weight in a distant band can pull a mark far out, and the centre too.", "Densities of states are of both spins, and are converged to about 5%, except beside narrow peaks and in dips. Those at the Fermi level are averaged over about 0.1 eV, so beside a steep edge they take in its tail.", "The empty d shells of Sr and Ca are projected on for the shares, and not for the counts.", "The d shells of Sr and Ca are wide enough to take in part of the neighbours' states, so their weight at the Fermi level can be too high."], "caution": "Some of these results are doubtful; see the notes after them.", "structure": {"cell": {"a": 3.852, "c": 8.141}, "sites": [["Sr", "1a", 0, 0, 0], ["Ca", "1a", 0, 0, 0.4464], ["Mg", "1b", 0.5, 0.5, 0.7025], ["Zn", "1b", 0.5, 0.5, 0.247]], "relaxed_in": "r²SCAN", "starting_structure": "a calculated one from the Alexandria database"}, "values": {"filled_shells": {"Zn 3d": {"electrons_per_atom": 10.0, "centre_eV": -7.12, "lower_mark_eV": -7.2, "upper_mark_eV": -7.1}}, "states_at_the_fermi_level_per_eV_per_atom": 0.76, "mean_states_per_eV_per_atom_in_ranges_from_the_fermi_level": {"−1.5 to 0 eV": 0.6, "−0.3 to 0 eV": 0.75, "0 to 0.3 eV": 0.74, "0 to 1.5 eV": 0.59}, "shares_at_the_fermi_level_percent": {"Sr 4d": 30, "Ca 3d": 24, "the rest": 45}, "states_at_the_fermi_level_per_eV_per_atom_of_its_element": {"Sr 4d": 0.92, "Ca 3d": 0.74, "Zn 3d": 0.006}}, "ground_state": {"method": "r²SCAN", "program": "our DFT code", "energy_above_hull_meV_per_atom": 44, "magnetic_order": "none"}, "notes_on_the_results": {"notes": ["Within 1.5 eV of the Fermi level the density of states, per eV and atom and averaged over about 0.1 eV, is highest (0.95) at −0.45 eV. It stays above half of that from −0.88 to +0.58 eV. Within 1.5 eV of the Fermi level it is lowest (0.32) at the lower end of that range.", "The rest of the states lies in shells that aren't named, such as most elements' outer s, or in no orbital, as between the atoms. At the Fermi level it is so large that the named shells are a poor description. Most metals' empty p shells aren't projected on, so their neighbours' counts and shares take in part of that weight."]}, "run_times": {"this_property": ["Our DFT code, r²SCAN single point with density of states, 2 runs (4 atoms, 405 k-points, 2,312-point k-mesh for the density of states): 33 to 36 s each on 4 vCPUs (AMD EPYC).", "Of these, the runs added for the analysis of the shells (methods run: r²SCAN) used 2.2 vCPU-minutes.", "Of these, the runs added for the analysis of the Fermi level (methods run: r²SCAN) used 2.4 vCPU-minutes.", "A calculation may also rest on runs that weren't added for it."]}}